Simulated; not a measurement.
{"formula": "YPd4Zn2Al", "space_group": "R-3m", "property": "optical response and colour of a metal", "method": {"name": "r²SCAN", "program": "dft", "known_error": "In our tests on 21 metals, its reflectance near 633 nm missed the measured one by 4 percentage points in the median, but by 19 to 28 in copper, TiN and AuAl₂, and in an earlier test by 38 in VN."}, "notes": ["The spectrum is that of independent particles, without local fields or spin–orbit coupling. The free electrons' damping isn't calculated, but taken as 0.1 eV. The transitions between bands are smeared by 0.1 eV, and their lifetimes, which would smooth peaks and dips, are left out.", "A reflectance is a flat surface's at normal incidence, and the colour is that of its mirror reflection in daylight. They and ε are means over polarisations. The film is free-standing and has that mean ε, and the sunlight is AM1.5G. The sphere is far smaller than the wavelength, and a value for a range is a mean over photon energy. The dip is the lowest clear local minimum from 390 to 750 nm, and its place is only rough.", "The lowest plasmon is taken as the first energy at which ε₁ rises through zero with an ε₂ under 2, or under 5 if that zero is sharp. The strongest peak of energy loss can lie far higher. Over 8 eV ε₁ often grazes zero, so the plasmon can be many eV wide, and another zero could have counted. Its energy hasn't been tested against measurement."], "structure": {"cell": {"a": 4.418, "c": 22.653}, "sites": [["Y", "3a", 0, 0, 0], ["Pd", "6c", 0, 0, 0.131], ["Pd", "6c", 0, 0, 0.392], ["Zn", "6c", 0, 0, 0.248], ["Al", "3b", 0, 0, 0.5]], "relaxed_in": "r²SCAN", "starting_structure": "a calculated one from the Alexandria database"}, "values": {"unscreened_plasma_energy_of_free_electrons_eV": 6.04, "least_unscreened_plasma_energy_over_polarisations_eV": 4.87, "polarisation_of_plasmon_and_onset": "across c", "lowest_plasmon_eV": 12.57, "interband_onset_eV": null, "reflectance_percent": {"450 nm": 40, "550 nm": 57, "633 nm": 68, "650 nm": 69}, "permittivity_at_633_nm": {"ε1": -9.1, "ε2": 11}, "dip_in_reflectance": {"wavelength_nm": 400, "reflectance_percent": 35}, "interband_ε2": {"0.5 eV": 49, "0.75 eV": 38, "1 eV": 27, "1.25 eV": 23, "1.5 eV": 17, "2 eV": 10, "3 eV": 6.6, "5 eV": 5.8}, "plasmonic_quality_−ε1/ε2_at_633_nm": 0.86, "colour_CIELAB": {"L*": 81, "a*": 3, "b*": 18, "C*": 19}, "sunlight_absorbed_by_an_opaque_piece_percent": 32, "daylight_through_a_10_nm_film_percent": 42, "width_of_hyperbolic_range_eV": 0.0, "absorption_of_a_small_sphere_in_water_um2_per_um3": {"400 to 700 nm": 29, "700 to 1350 nm": 3.9}, "mean_interband_ε2_from_800_to_2500_nm": 29}, "ground_state": {"method": "r²SCAN", "program": "dft", "energy_above_hull_meV_per_atom": 63, "magnetic_order": "none"}, "notes_on_the_results": {"notes": ["The free electrons' plasma energy is 6.04 eV (6.6 across c and 4.9 along c). The plasmon is given for light polarised across c, where the crystal conducts best. That polarisation's ε₁ first rises through zero at 2.66 eV, but with an ε₂ of 5.7 that is too damped to count as a plasmon. The lowest zero that is sharp, or has little loss, is the plasmon at 12.57 eV.", "Up to 8 eV, the mean ε₂ of the transitions between bands has a local peak of 11 at 4.1 eV. For light polarised across c, the ε₂ of the transitions between bands is already over 1 at 0.3 eV, the lowest energy that is looked at, so no onset is given. A clear window, in which it stays under 1 just above the plasmon, is looked for only where the plasmon lies under 5 eV.", "At 633 nm, depending on the polarisation, it reflects 69% across c and 65% along c, a contrast of 4 points.", "The absorption of a small sphere of it in water has no strong, clear peak between 0.5 and 5 eV, but rises to 85 μm² per μm³ by 5 eV. The sphere's plasmon needs ε₁ near −3.5 and a small ε₂.", "From 2.67 eV to 3.91 eV, ε₁ is negative for one polarisation and positive for another, and that is the widest of several such stretches. But to count as hyperbolic it has to be larger in size than ε₂ in both, and no such range is 0.05 eV wide. Within that stretch it comes nearest at 3.07 eV, where ε is 2.4 + 6.7i across c and −2.5 + 7.2i along c."]}, "run_times": {"this_property": ["r²SCAN single point with independent-particle optics (8 atoms, 500 k-points, 121 bands, k·p interpolation between the k-points): 71 s on 4 vCPUs (AMD EPYC)."]}}